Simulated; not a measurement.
{"formula": "CrPd6Au", "space_group": "P4/mmm", "property": "electric field gradients and quadrupole couplings", "method": {"name": "r²SCAN", "program": "our DFT code", "known_error": "These runs use our DFT code's usual PAW data, as the ground state did."}, "notes": ["The gradients are for atoms at rest. Vzz is the tensor's principal value of largest size. A coupling is the size of eQVzz/h, for the isotope's tabulated quadrupole moment Q (Stone, IAEA, INDC(NDS)-0833, 2021). A site's number counts its element's sites in the structure's order.", "Spin–orbit coupling is left out, which can move the gradients at and beside Au. In our tests it moved some heavy elements' by next to nothing, and Bi's in Bi₂Se₃ by over half.", "The gradients are those of the magnetic state, whose order, uneven filling of the orbitals or slight distortion can give a site a gradient or an asymmetry that the structure's symmetry forbids. Where it makes a site's atoms differ, the largest is given. An NQR line leaves out the hyperfine field of that order, which would split it.", "The remaining notes are on the crystal's structure and ground state.", "r²SCAN can give a metal moments that are too large, or that the real one lacks, and can choose the wrong order."], "caution": "Some of these results are doubtful; see the notes after them.", "values": {"sites": {"Cr": {"Vzz_1e21_V_per_m2": 1.92, "asymmetry": 0.0, "isotope": "53Cr", "quadrupole_coupling_size_MHz": 6.95, "highest_NQR_line_MHz": 3.48}, "Pd1": {"Vzz_1e21_V_per_m2": -2.38, "asymmetry": 0.0, "isotope": "105Pd", "quadrupole_coupling_size_MHz": 38.0, "highest_NQR_line_MHz": 11.4}, "Pd2": {"Vzz_1e21_V_per_m2": 2.68, "asymmetry": 0.0, "isotope": "105Pd", "quadrupole_coupling_size_MHz": 42.8, "highest_NQR_line_MHz": 12.9}, "Pd3": {"Vzz_1e21_V_per_m2": -1.02, "asymmetry": 0.77, "isotope": "105Pd", "quadrupole_coupling_size_MHz": 16.3, "highest_NQR_line_MHz": 4.48}, "Au": {"Vzz_1e21_V_per_m2": 2.34, "asymmetry": 0.0, "Vzz_axis": "along c", "isotope": "197Au", "quadrupole_coupling_size_MHz": 30.9, "highest_NQR_line_MHz": 15.4}}}, "structure": {"cell": {"a": 3.926, "c": 7.845}, "sites": [["Cr", "1a", 0, 0, 0], ["Pd", "1c", 0.5, 0.5, 0], ["Pd", "1d", 0.5, 0.5, 0.5], ["Pd", "4i", 0, 0.5, 0.2409], ["Au", "1b", 0, 0, 0.5]], "relaxed_in": "r²SCAN", "starting_structure": "a calculated one from the Alexandria database"}, "ground_state": {"method": "r²SCAN", "program": "our DFT code", "energy_above_hull_meV_per_atom": 0, "magnetic_order": "antiferromagnetic"}, "notes_on_the_results": {"notes": ["By Löwdin's projections in our DFT code, Au's d orbitals hold 9.72 electrons, and dxy + dx²−y² − (dxz + dyz)/2 − dz² is 0.00, with z along the axis of Vzz. These counts move charge from anions to cations, so they compare only between sites with like neighbours, and to about 0.03 electron. A positive imbalance makes Vzz more positive, but uneven p orbitals, which aren't counted, often outweigh it.", "The gradient at Pd1, Pd2 and Pd3 is what is left of large parts that cancel. In our repeats of gradients over 0.3 × 10²¹ V/m² that passed our other checks, our DFT code's and VASP's sizes differed by over a quarter at 3 of 36 sites of Pd.", "The gradient at Au is less sure than the known error says. Those of linear gold(I) were 11 to 38% too small, and those of square-planar gold(III) up to 1.9 mm/s off, most of all where the measured one is near zero.", "At Cr, Pd1, Pd2 and Pd3, a coarser mesh of k-points may change the gradient by up to a quarter, or by 0.04 × 10²¹ V/m² where it is small."]}, "run_times": {"this_property": ["Our DFT code, r²SCAN single point with electric field gradients (16 atoms, 800 k-points, spin-polarised): 82 s on 16 vCPUs (Intel Xeon).", "Our DFT code, r²SCAN single point with electric field gradients on a coarser k-mesh as a check (16 atoms, 392 k-points, spin-polarised): 3.9 min on 4 vCPUs (Intel Xeon).", "Our DFT code, r²SCAN single point (16 atoms, 392 k-points, spin-polarised): 44 s on 16 vCPUs (AMD EPYC).", "Together these used 49 vCPU-minutes."]}}